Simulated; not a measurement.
{"material": "amorphous Fe₃₆Co₃₄B₃₀", "nominal_atomic_percent": {"B": 30.0, "Co": 34.0, "Fe": 36.0}, "how_its_cells_were_made": "The learned potential PET-OMat-S 1.0 cooled 4 melts of about 100 atoms (starting temperature 2500 to 2700 K) at 68 to 73 K/ps, with its pressure corrected to DFT's, to 45% of their starting temperature, and then to 300 K in a few ps. VASP, in r²SCAN at one k-point, with collinear spin from a ferromagnetic start, then relaxed each glass's atoms and volume at 0 K. So fast a quench leaves more disorder than a real glass has, and the composition may really crystallise or unmix.", "cell": "Number 3 of 4. One cell's values scatter about the glass's.", "atoms_in_the_cell": {"B": 30, "Co": 34, "Fe": 36}, "structure": {"method": "A learned potential's quench, relaxed in r²SCAN by VASP.", "cubic_cell_side_angstrom": 9.836, "positions_angstrom": {"B": [[4.28, 9.8, 9.61], [8.73, 6.36, 2.12], [9.59, 5.6, 0.81], [5.64, 0.03, 5.38], [7.4, 7.33, 7.44], [8.14, 4.46, 8.41], [0.07, 5.96, 6.36], [1.07, 9.62, 4.28], [1.7, 4.28, 8.62], [0.55, 1.49, 0.32], [1.81, 8.4, 7.73], [3.48, 5.63, 6.41], [5.93, 7.01, 3.76], [1.04, 7.49, 9.07], [2.66, 0.45, 3.57], [5.57, 8.94, 2.77], [6.97, 1.35, 0.92], [8.63, 2.62, 3.76], [6.11, 5.41, 4.68], [1.35, 2.62, 6.32], [4.81, 3.34, 2.01], [8.31, 0.82, 6.8], [0.23, 3.45, 3.0], [3.69, 6.09, 0.56], [3.65, 1.93, 8.51], [3.43, 4.26, 5.35], [8.98, 9.36, 2.28], [2.72, 1.64, 6.92], [4.69, 9.17, 6.59], [2.58, 6.18, 3.13]], "Co": [[9.64, 7.93, 3.42], [5.23, 3.18, 8.33], [5.04, 1.89, 0.62], [9.13, 6.33, 8.33], [3.01, 3.69, 7.19], [7.37, 3.09, 9.83], [1.49, 2.28, 8.49], [4.87, 0.97, 3.84], [0.85, 0.57, 6.79], [5.3, 4.48, 6.29], [5.53, 6.84, 0.34], [3.76, 9.56, 1.92], [9.08, 1.62, 8.43], [3.25, 2.13, 2.47], [3.44, 4.8, 2.0], [0.16, 4.11, 7.28], [3.19, 7.85, 9.33], [6.46, 5.66, 8.21], [4.86, 1.57, 6.58], [1.12, 0.15, 2.09], [2.84, 9.82, 5.52], [7.42, 7.99, 9.29], [3.4, 7.62, 6.59], [5.28, 8.2, 8.27], [6.95, 8.66, 4.36], [3.26, 3.59, 9.76], [6.63, 2.66, 2.5], [6.93, 9.24, 6.76], [3.26, 9.83, 7.91], [3.04, 2.33, 5.03], [2.7, 1.13, 0.34], [1.06, 9.52, 9.29], [7.24, 3.78, 4.62], [9.01, 9.83, 5.01]], "Fe": [[7.26, 2.93, 7.23], [0.74, 5.58, 2.6], [7.65, 5.66, 0.42], [8.59, 7.5, 5.79], [7.26, 7.76, 2.02], [7.0, 1.52, 5.06], [2.14, 4.04, 3.73], [9.07, 1.84, 1.92], [9.18, 2.4, 5.85], [5.81, 6.98, 6.09], [6.0, 5.23, 2.57], [2.02, 7.68, 1.46], [9.51, 7.74, 0.77], [4.89, 3.51, 4.06], [2.28, 8.06, 3.76], [1.0, 8.12, 5.83], [1.72, 6.15, 7.61], [5.46, 4.47, 0.41], [6.55, 0.88, 8.62], [9.65, 4.48, 4.74], [9.63, 3.82, 9.65], [7.86, 5.23, 6.38], [8.56, 0.13, 0.35], [4.08, 5.7, 8.37], [1.41, 3.09, 1.39], [1.76, 5.96, 5.14], [4.48, 8.46, 4.46], [4.12, 5.99, 4.43], [8.39, 4.3, 2.28], [5.93, 9.31, 0.77], [7.22, 0.42, 2.71], [7.93, 6.18, 3.97], [9.16, 8.82, 7.83], [4.36, 7.22, 2.27], [0.92, 1.84, 4.1], [1.66, 5.69, 0.18]]}}, "density": {"method": "The volume that VASP's r²SCAN gave after the learned potential's quench.", "known_error": "Against 31 measured amorphous metals it was 3% high on average, and its root-mean-square error in a change was 9%.", "g_per_cm3": 7.57}}